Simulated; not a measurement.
{"material": "amorphous Mg₀.₆Al₀.₄O₀.₇₃N₀.₃₁ on GaN", "family": "amorphous insulators on GaN and silicon carbide", "design": {"channel": "GaN", "host": "Mg", "guest": "Al", "share": 0.4, "nitrogen": 0.3}, "what": "one periodic stack of amorphous Mg₀.₆Al₀.₄O₀.₇₃N₀.₃₁ and GaN(0001), with two interfaces", "formula": "Al28Ga120Mg42H18N144O57", "method": "Quenched from the melt with the learned potential PET-MAD, and partly relaxed in r²SCAN with the channel's inner planes held. The barriers use this stack's line-up, HSE06 edges for the channel, and dielectric-dependent PBE0 edges for the vibrating glass. The channel is two mirrored halves, whose backs are capped with hydrogen and face each other across a gap.", "check_against_measurements": {"summary": "Barriers for holes were compared with 18 photoemission values from three groups, mostly of simple oxides on GaN. A change of insulator within one group's values was 0.63 eV off, against 1.03 eV for predicting no change, but among the metal oxides alone it was hardly better than predicting no change. Barriers for electrons failed the same check (1.6 eV off, no better than no change), and oxynitrides, the interface's own dipole and the other properties are unchecked.", "properties": {"barrier for holes": {"bar": "missed, with an error in a change of 0.63 eV, where 0.5 was allowed and predicting no change gives 1.03", "least_change_taken_as_resolved": "0.65 eV"}}, "failed": {"barrier for electrons": "an error in a change of 1.63 eV, against a bar of 0.50 and 1.60 for predicting no change"}}, "known_limit": "Against 12 measured cases on GaN and SiC, ten of this method's conduction edges were within about 0.8 eV, as often high as low. MgO's was about 3 eV too low, and that of an oxide of Al and Ti 1.5 eV too high. So a change in the barrier for electrons between insulators was no better than predicting none.", "caveats": ["By our own rule, a cell is partly crystallised if its cations' strongest Bragg peak is over half a perfect crystal's. Glassy ones have 0.15 to 0.4 of it, and some lie between.", "The hybrid's gaps of these glasses can miss those of real films by about 2 eV either way. Silica's is 9.9 eV against a measured 8.9 (Afanas'ev and Stesmans, 2000), and MgO's barriers on GaN are 2.3 eV for holes and 0.1 for electrons, against a measured 1.2 and 2.8 (Supardan and colleagues, 2019)."], "why_null": "On GaN, this method put the conduction edge about 3 eV too low for MgO, and 1.5 eV too high for an oxide of Al and Ti, so it gives no barrier for electrons for insulators like those.", "against_photoemission": "This very pair wasn't compared. In the check's MgO on GaN, the insulator's conduction edge over the channel's valence edge is 2.91 eV below one group's measured value, and the barrier for holes is 1.12 eV above one group's measured value. Nitrogen moves the valence edge, and this design may miss by another amount.", "quench_ps": 13.8, "partly_crystallised": false, "strongest_bragg_peak_of_the_cations": 0.296, "barriers_ev": {"electrons": null, "holes": 0.548}, "r2scan_gap_at_one_k_point_ev": 1.528, "largest_force_left_ev_angstrom": 0.053, "structure_from_learned_potential": {"lattice_angstrom": [[9.567, 5.524, 0.0], [-9.567, 5.524, 0.0], [0.0, 0.0, 47.592]], "sites_fractional": [["Ga", 0.995, 0.4952, 0.5902], ["Ga", 0.1617, 0.8307, 0.5894], ["Ga", 0.9953, 0.9966, 0.5875], ["Ga", 0.166, 0.336, 0.5908], ["Ga", 0.3377, 0.6713, 0.5903], ["Ga", 0.3274, 0.1631, 0.5878], ["Ga", 0.4979, 0.4994, 0.5874], ["Ga", 0.6644, 0.8321, 0.5854], ["Ga", 0.4994, 0.0009, 0.5881], ["Ga", 0.6637, 0.3303, 0.59], ["Ga", 0.8337, 0.6645, 0.5911], ["Ga", 0.8269, 0.1639, 0.5934], ["N", 0.1649, 0.6641, 0.5773], ["N", 0.3296, 0.9978, 0.5761], ["N", 0.1632, 0.1672, 0.5761], ["N", 0.3313, 0.5013, 0.5759], ["N", 0.498, 0.8346, 0.5745], ["N", 0.4955, 0.3302, 0.5762], ["N", 0.6657, 0.664, 0.5753], ["N", 0.8316, 0.0016, 0.5757], ["N", 0.6655, 0.1662, 0.5761], ["N", 0.831, 0.4965, 0.5761], ["N", 0.9985, 0.8319, 0.5754], ["N", 0.9967, 0.3297, 0.5772], ["Ga", 0.1662, 0.6658, 0.5356], ["Ga", 0.3327, 0.9993, 0.5347], ["Ga", 0.1662, 0.1674, 0.5348], ["Ga", 0.3325, 0.5001, 0.5349], ["Ga", 0.499, 0.8331, 0.5341], ["Ga", 0.5002, 0.3329, 0.5348], ["Ga", 0.6674, 0.666, 0.5345], ["Ga", 0.8336, 0.0017, 0.5348], ["Ga", 0.6677, 0.167, 0.5353], ["Ga", 0.8334, 0.4997, 0.5353], ["Ga", 0.9995, 0.8326, 0.5348], ["Ga", 0.9991, 0.3324, 0.5359], ["N", 0.0, 0.5, 0.5215], ["N", 0.1667, 0.8333, 0.5215], ["N", 0.0, 0.0, 0.5215], ["N", 0.1667, 0.3333, 0.5215], ["N", 0.3333, 0.6667, 0.5215], ["N", 0.3333, 0.1667, 0.5215], ["N", 0.5, 0.5, 0.5215], ["N", 0.6667, 0.8333, 0.5215], ["N", 0.5, 0.0, 0.5215], ["N", 0.6667, 0.3333, 0.5215], ["N", 0.8333, 0.6667, 0.5215], ["N", 0.8333, 0.1667, 0.5215], ["Ga", 0.0, 0.5, 0.4804], ["Ga", 0.1667, 0.8333, 0.4804], ["Ga", 0.0, 0.0, 0.4804], ["Ga", 0.1667, 0.3333, 0.4804], ["Ga", 0.3333, 0.6667, 0.4804], ["Ga", 0.3333, 0.1667, 0.4804], ["Ga", 0.5, 0.5, 0.4804], ["Ga", 0.6667, 0.8333, 0.4804], ["Ga", 0.5, 0.0, 0.4804], ["Ga", 0.6667, 0.3333, 0.4804], ["Ga", 0.8333, 0.6667, 0.4804], ["Ga", 0.8333, 0.1667, 0.4804], ["N", 0.1667, 0.6667, 0.4669], ["N", 0.3333, 1.0, 0.4669], ["N", 0.1667, 0.1667, 0.4669], ["N", 0.3333, 0.5, 0.4669], ["N", 0.5, 0.8333, 0.4669], ["N", 0.5, 0.3333, 0.4669], ["N", 0.6667, 0.6667, 0.4669], ["N", 0.8333, 1.0, 0.4669], ["N", 0.6667, 0.1667, 0.4669], ["N", 0.8333, 0.5, 0.4669], ["N", 0.0, 0.8333, 0.4669], ["N", 1.0, 0.3333, 0.4669], ["Ga", 0.1667, 0.6667, 0.4258], ["Ga", 0.3333, 1.0, 0.4258], ["Ga", 0.1667, 0.1667, 0.4258], ["Ga", 0.3333, 0.5, 0.4258], ["Ga", 0.5, 0.8333, 0.4258], ["Ga", 0.5, 0.3333, 0.4258], ["Ga", 0.6667, 0.6667, 0.4258], ["Ga", 0.8333, 1.0, 0.4258], ["Ga", 0.6667, 0.1667, 0.4258], ["Ga", 0.8333, 0.5, 0.4258], ["Ga", 0.0, 0.8333, 0.4258], ["Ga", 1.0, 0.3333, 0.4258], ["N", 0.0, 0.5, 0.4124], ["N", 0.1667, 0.8333, 0.4124], ["N", 0.0, 0.0, 0.4124], ["N", 0.1667, 0.3333, 0.4124], ["N", 0.3333, 0.6667, 0.4124], ["N", 0.3333, 0.1667, 0.4124], ["N", 0.5, 0.5, 0.4124], ["N", 0.6667, 0.8333, 0.4124], ["N", 0.5, 0.0, 0.4124], ["N", 0.6667, 0.3333, 0.4124], ["N", 0.8333, 0.6667, 0.4124], ["N", 0.8333, 0.1667, 0.4124], ["Ga", 0.0, 0.5, 0.3713], ["Ga", 0.1667, 0.8333, 0.3713], ["Ga", 0.0, 0.0, 0.3713], ["Ga", 0.1667, 0.3333, 0.3713], ["Ga", 0.3333, 0.6667, 0.3713], ["Ga", 0.3333, 0.1667, 0.3713], ["Ga", 0.5, 0.5, 0.3713], ["Ga", 0.6667, 0.8333, 0.3713], ["Ga", 0.5, 0.0, 0.3713], ["Ga", 0.6667, 0.3333, 0.3713], ["Ga", 0.8333, 0.6667, 0.3713], ["Ga", 0.8333, 0.1667, 0.3713], ["N", 0.1667, 0.6667, 0.3578], ["N", 0.3333, 1.0, 0.3578], ["N", 0.1667, 0.1667, 0.3578], ["N", 0.3333, 0.5, 0.3578], ["N", 0.5, 0.8333, 0.3578], ["N", 0.5, 0.3333, 0.3578], ["N", 0.6667, 0.6667, 0.3578], ["N", 0.8333, 1.0, 0.3578], ["N", 0.6667, 0.1667, 0.3578], ["N", 0.8333, 0.5, 0.3578], ["N", 0.0, 0.8333, 0.3578], ["N", 1.0, 0.3333, 0.3578], ["H", 0.3333, 1.0, 0.3364], ["H", 0.1667, 0.1667, 0.3364], ["H", 0.3333, 0.5, 0.3364], ["H", 0.5, 0.8333, 0.3364], ["H", 0.6667, 0.6667, 0.3364], ["H", 0.6667, 0.1667, 0.3364], ["H", 0.8333, 0.5, 0.3364], ["H", 0.0, 0.8333, 0.3364], ["H", 1.0, 0.3333, 0.3364], ["Ga", 0.002, 0.4995, 0.9991], ["Ga", 0.1697, 0.8321, 0.0023], ["Ga", 0.0008, 0.0014, 0.0023], ["Ga", 0.1662, 0.3342, 0.9972], ["Ga", 0.3356, 0.6671, 0.9996], ["Ga", 0.3306, 0.1681, 0.9967], ["Ga", 0.5038, 0.5029, 0.9971], ["Ga", 0.6688, 0.8413, 0.003], ["Ga", 0.4999, 0.0024, 0.0005], ["Ga", 0.6658, 0.333, 0.9989], ["Ga", 0.8348, 0.6682, 0.003], ["Ga", 0.8395, 0.172, 0.0002], ["N", 0.1676, 0.6653, 0.0144], ["N", 0.3331, 0.004, 0.0129], ["N", 0.1674, 0.1687, 0.0131], ["N", 0.3364, 0.4991, 0.0126], ["N", 0.4998, 0.8355, 0.0144], ["N", 0.5003, 0.3342, 0.0118], ["N", 0.668, 0.6703, 0.0134], ["N", 0.8366, 0.0054, 0.0143], ["N", 0.6702, 0.1703, 0.013], ["N", 0.8323, 0.4993, 0.0128], ["N", 0.0016, 0.8338, 0.0145], ["N", 0.0029, 0.3359, 0.0139], ["Ga", 0.1668, 0.6657, 0.0548], ["Ga", 0.3337, 0.0017, 0.0543], ["Ga", 0.1681, 0.1685, 0.054], ["Ga", 0.3336, 0.4993, 0.0536], ["Ga", 0.4989, 0.8331, 0.055], ["Ga", 0.4997, 0.3334, 0.0534], ["Ga", 0.6655, 0.6659, 0.0548], ["Ga", 0.8341, 0.0014, 0.0553], ["Ga", 0.6675, 0.1675, 0.0543], ["Ga", 0.8334, 0.4988, 0.0544], ["Ga", 0.0005, 0.8336, 0.0554], ["Ga", 0.0013, 0.3339, 0.0544], ["N", 0.0, 0.5, 0.068], ["N", 0.1667, 0.8333, 0.068], ["N", 0.0, 0.0, 0.068], ["N", 0.1667, 0.3333, 0.068], ["N", 0.3333, 0.6667, 0.068], ["N", 0.3333, 0.1667, 0.068], ["N", 0.5, 0.5, 0.068], ["N", 0.6667, 0.8333, 0.068], ["N", 0.5, 0.0, 0.068], ["N", 0.6667, 0.3333, 0.068], ["N", 0.8333, 0.6667, 0.068], ["N", 0.8333, 0.1667, 0.068], ["Ga", 0.0, 0.5, 0.1091], ["Ga", 0.1667, 0.8333, 0.1091], ["Ga", 0.0, 0.0, 0.1091], ["Ga", 0.1667, 0.3333, 0.1091], ["Ga", 0.3333, 0.6667, 0.1091], ["Ga", 0.3333, 0.1667, 0.1091], ["Ga", 0.5, 0.5, 0.1091], ["Ga", 0.6667, 0.8333, 0.1091], ["Ga", 0.5, 0.0, 0.1091], ["Ga", 0.6667, 0.3333, 0.1091], ["Ga", 0.8333, 0.6667, 0.1091], ["Ga", 0.8333, 0.1667, 0.1091], ["N", 0.1667, 0.6667, 0.1226], ["N", 0.3333, 1.0, 0.1226], ["N", 0.1667, 0.1667, 0.1226], ["N", 0.3333, 0.5, 0.1226], ["N", 0.5, 0.8333, 0.1226], ["N", 0.5, 0.3333, 0.1226], ["N", 0.6667, 0.6667, 0.1226], ["N", 0.8333, 1.0, 0.1226], ["N", 0.6667, 0.1667, 0.1226], ["N", 0.8333, 0.5, 0.1226], ["N", 0.0, 0.8333, 0.1226], ["N", 1.0, 0.3333, 0.1226], ["Ga", 0.1667, 0.6667, 0.1637], ["Ga", 0.3333, 1.0, 0.1637], ["Ga", 0.1667, 0.1667, 0.1637], ["Ga", 0.3333, 0.5, 0.1637], ["Ga", 0.5, 0.8333, 0.1637], ["Ga", 0.5, 0.3333, 0.1637], ["Ga", 0.6667, 0.6667, 0.1637], ["Ga", 0.8333, 1.0, 0.1637], ["Ga", 0.6667, 0.1667, 0.1637], ["Ga", 0.8333, 0.5, 0.1637], ["Ga", 0.0, 0.8333, 0.1637], ["Ga", 1.0, 0.3333, 0.1637], ["N", 0.0, 0.5, 0.1772], ["N", 0.1667, 0.8333, 0.1772], ["N", 0.0, 0.0, 0.1772], ["N", 0.1667, 0.3333, 0.1772], ["N", 0.3333, 0.6667, 0.1772], ["N", 0.3333, 0.1667, 0.1772], ["N", 0.5, 0.5, 0.1772], ["N", 0.6667, 0.8333, 0.1772], ["N", 0.5, 0.0, 0.1772], ["N", 0.6667, 0.3333, 0.1772], ["N", 0.8333, 0.6667, 0.1772], ["N", 0.8333, 0.1667, 0.1772], ["Ga", 0.0, 0.5, 0.2183], ["Ga", 0.1667, 0.8333, 0.2183], ["Ga", 0.0, 0.0, 0.2183], ["Ga", 0.1667, 0.3333, 0.2183], ["Ga", 0.3333, 0.6667, 0.2183], ["Ga", 0.3333, 0.1667, 0.2183], ["Ga", 0.5, 0.5, 0.2183], ["Ga", 0.6667, 0.8333, 0.2183], ["Ga", 0.5, 0.0, 0.2183], ["Ga", 0.6667, 0.3333, 0.2183], ["Ga", 0.8333, 0.6667, 0.2183], ["Ga", 0.8333, 0.1667, 0.2183], ["N", 0.1667, 0.6667, 0.2317], ["N", 0.3333, 1.0, 0.2317], ["N", 0.1667, 0.1667, 0.2317], ["N", 0.3333, 0.5, 0.2317], ["N", 0.5, 0.8333, 0.2317], ["N", 0.5, 0.3333, 0.2317], ["N", 0.6667, 0.6667, 0.2317], ["N", 0.8333, 1.0, 0.2317], ["N", 0.6667, 0.1667, 0.2317], ["N", 0.8333, 0.5, 0.2317], ["N", 0.0, 0.8333, 0.2317], ["N", 1.0, 0.3333, 0.2317], ["H", 0.3333, 1.0, 0.2532], ["H", 0.1667, 0.1667, 0.2532], ["H", 0.3333, 0.5, 0.2532], ["H", 0.5, 0.8333, 0.2532], ["H", 0.6667, 0.6667, 0.2532], ["H", 0.6667, 0.1667, 0.2532], ["H", 0.8333, 0.5, 0.2532], ["H", 0.0, 0.8333, 0.2532], ["H", 1.0, 0.3333, 0.2532], ["Mg", 0.6748, 0.1605, 0.9466], ["Al", 0.3989, 0.1434, 0.8867], ["O", 0.6328, 0.9164, 0.7752], ["O", 0.0618, 0.5494, 0.7981], ["O", 0.9967, 0.9787, 0.9631], ["N", 0.9198, 0.2599, 0.6883], ["N", 0.5341, 0.6388, 0.7693], ["Mg", 0.8671, 0.7463, 0.8941], ["O", 0.2615, 0.4994, 0.8116], ["N", 0.0532, 0.8339, 0.7662], ["Mg", 0.8413, 0.0274, 0.7664], ["Al", 0.6399, 0.1856, 0.8364], ["Mg", 0.3849, 0.3701, 0.8702], ["Mg", 0.0215, 0.1523, 0.7057], ["Mg", 0.678, 0.8562, 0.7039], ["O", 0.3381, 0.7959, 0.8272], ["Al", 0.2089, 0.6157, 0.8231], ["Mg", 0.445, 0.5301, 0.809], ["Al", 0.59, 0.3383, 0.6988], ["O", 0.4646, 0.3883, 0.8311], ["O", 0.5419, 0.3646, 0.7363], ["O", 0.9373, 0.7068, 0.8261], ["O", 0.6353, 0.1367, 0.7433], ["Mg", 0.516, 0.9773, 0.8918], ["Al", 0.6816, 0.6938, 0.9489], ["Mg", 0.497, 0.3309, 0.942], ["Mg", 0.5436, 0.0399, 0.7778], ["Mg", 0.8346, 0.507, 0.945], ["O", 0.7523, 0.7862, 0.6739], ["O", 0.009, 0.2075, 0.8596], ["O", 0.5156, 0.0078, 0.9626], ["Mg", 0.8552, 0.1644, 0.8902], ["O", 0.1725, 0.8434, 0.8661], ["Mg", 0.2588, 0.0914, 0.697], ["O", 0.3216, 0.1839, 0.9583], ["Mg", 0.0464, 0.4593, 0.7105], ["Al", 0.6423, 0.5676, 0.7536], ["O", 0.718, 0.4934, 0.6819], ["Mg", 0.7893, 0.2428, 0.7196], ["O", 0.3618, 0.0002, 0.9093], ["Mg", 0.3319, 0.9903, 0.6443], ["Mg", 0.4836, 0.3251, 0.6428], ["O", 0.0038, 0.0036, 0.6274], ["Mg", 0.9946, 0.5946, 0.761], ["O", 0.852, 0.183, 0.9603], ["N", 0.3582, 0.6804, 0.6307], ["Mg", 0.8146, 0.4882, 0.6442], ["Mg", 0.3214, 0.3822, 0.7032], ["O", 0.4901, 0.4981, 0.628], ["Mg", 0.7773, 0.7537, 0.8391], ["Mg", 0.6969, 0.4468, 0.8791], ["O", 0.4853, 0.9818, 0.6271], ["Mg", 0.137, 0.154, 0.9438], ["Mg", 0.5955, 0.7077, 0.8879], ["Mg", 0.9442, 0.8501, 0.7312], ["N", 0.8271, 0.1562, 0.6326], ["Al", 0.0036, 0.3409, 0.9444], ["Mg", 0.9979, 0.8315, 0.6477], ["O", 0.31, 0.1523, 0.6288], ["Mg", 0.1133, 0.0274, 0.7887], ["O", 0.9421, 0.897, 0.8612], ["N", 0.2094, 0.9939, 0.8211], ["N", 0.4654, 0.781, 0.8822], ["O", 0.8741, 0.9896, 0.7271], ["Al", 0.33, 0.6344, 0.7019], ["Al", 0.4775, 0.7749, 0.7555], ["O", 0.1196, 0.1149, 0.6754], ["O", 0.3027, 0.9407, 0.6849], ["Mg", 0.8913, 0.1055, 0.8264], ["O", 0.6906, 0.6191, 0.8695], ["O", 0.3886, 0.5448, 0.6779], ["O", 0.6791, 0.8514, 0.9632], ["O", 0.6682, 0.3321, 0.9579], ["N", 0.1855, 0.3397, 0.6316], ["O", 0.1806, 0.6376, 0.6829], ["Al", 0.3527, 0.2107, 0.7482], ["N", 0.1552, 0.3327, 0.9574], ["Al", 0.8049, 0.6741, 0.6913], ["O", 0.7046, 0.0592, 0.8407], ["O", 0.1386, 0.8012, 0.963], ["O", 0.2276, 0.2102, 0.7248], ["O", 0.2892, 0.2083, 0.7809], ["O", 0.636, 0.2068, 0.6892], ["Al", 0.344, 0.5121, 0.642], ["O", 0.6484, 0.3297, 0.6284], ["O", 0.2856, 0.471, 0.8852], ["O", 0.6529, 0.8289, 0.6246], ["Al", 0.1008, 0.3785, 0.8746], ["N", 0.1764, 0.6789, 0.9105], ["O", 0.5155, 0.3204, 0.8989], ["O", 0.375, 0.8537, 0.7684], ["N", 0.3324, 0.6742, 0.96], ["O", 0.2569, 0.1706, 0.8805], ["O", 0.8954, 0.4172, 0.7404], ["Mg", 0.0018, 0.326, 0.6472], ["O", 0.5912, 0.7294, 0.8259], ["Al", 0.1683, 0.6602, 0.9493], ["Mg", 0.3828, 0.192, 0.8143], ["N", 0.4753, 0.7952, 0.7174], ["Mg", 0.6635, 0.668, 0.6409], ["Al", 0.9, 0.7389, 0.7902], ["Mg", 0.17, 0.6611, 0.642], ["Al", 0.1552, 0.1621, 0.6406], ["Al", 0.2314, 0.8673, 0.7553], ["O", 0.3325, 0.042, 0.7376], ["Mg", 0.483, 0.0006, 0.7138], ["Al", 0.3149, 0.9351, 0.8406], ["N", 0.5787, 0.2106, 0.8003], ["Mg", 0.6503, 0.4175, 0.8166], ["N", 0.7438, 0.7933, 0.9168], ["N", 0.7617, 0.5514, 0.7796], ["O", 0.8398, 0.684, 0.9611], ["Mg", 0.5311, 0.8548, 0.8419], ["O", 0.9679, 0.1866, 0.7896], ["Al", 0.2857, 0.6432, 0.8845], ["Mg", 0.502, 0.8436, 0.9474], ["N", 0.8507, 0.8767, 0.7968], ["N", 0.4724, 0.0804, 0.8578], ["Mg", 0.0971, 0.384, 0.7889], ["Al", 0.008, 0.8362, 0.9505], ["Mg", 0.3357, 0.502, 0.9477], ["Al", 0.0638, 0.8695, 0.8422], ["N", 0.9835, 0.3616, 0.9051], ["Mg", 0.6976, 0.3282, 0.7648], ["N", 0.8346, 0.6665, 0.6297], ["N", 0.5274, 0.5239, 0.9565], ["O", 0.4274, 0.2844, 0.6828], ["O", 0.6895, 0.041, 0.9152], ["N", 0.9961, 0.7834, 0.6913], ["Al", 0.7412, 0.1547, 0.6662], ["O", 0.1632, 0.83, 0.6292], ["O", 0.8668, 0.5597, 0.9037], ["Al", 0.6606, 0.7874, 0.7919], ["O", 0.6409, 0.963, 0.6706], ["Al", 0.153, 0.7741, 0.6976], ["O", 0.0507, 0.8639, 0.9149], ["Al", 0.197, 0.8523, 0.9032], ["Mg", 0.8189, 0.9704, 0.6458], ["Mg", 0.9383, 0.5215, 0.8322], ["O", 0.9947, 0.4923, 0.6306], ["Al", 0.5219, 0.8557, 0.641], ["O", 0.7453, 0.6797, 0.7258], ["Al", 0.0104, 0.5351, 0.8949], ["Mg", 0.0563, 0.0742, 0.8811], ["N", 0.7561, 0.3711, 0.8466], ["N", 0.1132, 0.5451, 0.8586], ["Al", 0.8016, 0.9695, 0.9317], ["N", 0.0028, 0.4996, 0.9593], ["O", 0.1585, 0.7185, 0.7323], ["O", 0.9615, 0.0893, 0.9145], ["O", 0.2251, 0.4778, 0.7213]]}, "structure_after_r2scan": {"lattice_angstrom": [[9.567, 5.524, 0.0], [-9.567, 5.524, 0.0], [0.0, 0.0, 47.592]], "sites_fractional": [["Ga", 0.9953, 0.4939, 0.5903], ["Ga", 0.1621, 0.8299, 0.5896], ["Ga", 0.9957, 0.9957, 0.5875], ["Ga", 0.1663, 0.3348, 0.591], ["Ga", 0.3387, 0.6706, 0.5905], ["Ga", 0.3279, 0.1622, 0.5878], ["Ga", 0.4983, 0.4984, 0.5875], ["Ga", 0.665, 0.8315, 0.5856], ["Ga", 0.5002, 0.0, 0.5883], ["Ga", 0.6642, 0.3294, 0.5899], ["Ga", 0.8348, 0.6639, 0.5912], ["Ga", 0.8272, 0.1628, 0.5936], ["N", 0.1655, 0.6635, 0.5774], ["N", 0.3304, 0.9971, 0.5762], ["N", 0.1639, 0.1664, 0.5761], ["N", 0.3319, 0.5004, 0.576], ["N", 0.4988, 0.8341, 0.5746], ["N", 0.4958, 0.3295, 0.5762], ["N", 0.6659, 0.6633, 0.5754], ["N", 0.832, 0.0006, 0.5757], ["N", 0.6657, 0.1653, 0.5762], ["N", 0.8316, 0.4956, 0.5761], ["N", 0.9995, 0.8316, 0.5754], ["N", 0.9973, 0.3289, 0.5773], ["Ga", 0.1662, 0.6657, 0.5357], ["Ga", 0.3328, 0.9992, 0.5349], ["Ga", 0.1662, 0.1674, 0.5349], ["Ga", 0.3325, 0.5001, 0.5351], ["Ga", 0.4991, 0.8332, 0.5342], ["Ga", 0.5002, 0.3329, 0.5348], ["Ga", 0.6674, 0.666, 0.5346], ["Ga", 0.8336, 0.0017, 0.5349], ["Ga", 0.6677, 0.1669, 0.5354], ["Ga", 0.8335, 0.4996, 0.5354], ["Ga", 0.9997, 0.8326, 0.5348], ["Ga", 0.9992, 0.3324, 0.536], ["N", 0.0, 0.5, 0.5215], ["N", 0.1667, 0.8333, 0.5215], ["N", 0.0, 0.0, 0.5215], ["N", 0.1667, 0.3333, 0.5215], ["N", 0.3333, 0.6667, 0.5215], ["N", 0.3333, 0.1667, 0.5215], ["N", 0.5, 0.5, 0.5215], ["N", 0.6667, 0.8333, 0.5215], ["N", 0.5, 0.0, 0.5215], ["N", 0.6667, 0.3333, 0.5215], ["N", 0.8333, 0.6667, 0.5215], ["N", 0.8333, 0.1667, 0.5215], ["Ga", 0.0, 0.5, 0.4804], ["Ga", 0.1667, 0.8333, 0.4804], ["Ga", 0.0, 0.0, 0.4804], ["Ga", 0.1667, 0.3333, 0.4804], ["Ga", 0.3333, 0.6667, 0.4804], ["Ga", 0.3333, 0.1667, 0.4804], ["Ga", 0.5, 0.5, 0.4804], ["Ga", 0.6667, 0.8333, 0.4804], ["Ga", 0.5, 0.0, 0.4804], ["Ga", 0.6667, 0.3333, 0.4804], ["Ga", 0.8333, 0.6667, 0.4804], ["Ga", 0.8333, 0.1667, 0.4804], ["N", 0.1667, 0.6667, 0.4669], ["N", 0.3333, 1.0, 0.4669], ["N", 0.1667, 0.1667, 0.4669], ["N", 0.3333, 0.5, 0.4669], ["N", 0.5, 0.8333, 0.4669], ["N", 0.5, 0.3333, 0.4669], ["N", 0.6667, 0.6667, 0.4669], ["N", 0.8333, 1.0, 0.4669], ["N", 0.6667, 0.1667, 0.4669], ["N", 0.8333, 0.5, 0.4669], ["N", 0.0, 0.8333, 0.4669], ["N", 1.0, 0.3333, 0.4669], ["Ga", 0.1667, 0.6667, 0.4258], ["Ga", 0.3333, 1.0, 0.4258], ["Ga", 0.1667, 0.1667, 0.4258], ["Ga", 0.3333, 0.5, 0.4258], ["Ga", 0.5, 0.8333, 0.4258], ["Ga", 0.5, 0.3333, 0.4258], ["Ga", 0.6667, 0.6667, 0.4258], ["Ga", 0.8333, 1.0, 0.4258], ["Ga", 0.6667, 0.1667, 0.4258], ["Ga", 0.8333, 0.5, 0.4258], ["Ga", 0.0, 0.8333, 0.4258], ["Ga", 1.0, 0.3333, 0.4258], ["N", 0.0, 0.5, 0.4124], ["N", 0.1667, 0.8333, 0.4124], ["N", 0.0, 0.0, 0.4124], ["N", 0.1667, 0.3333, 0.4124], ["N", 0.3333, 0.6667, 0.4124], ["N", 0.3333, 0.1667, 0.4124], ["N", 0.5, 0.5, 0.4124], ["N", 0.6667, 0.8333, 0.4124], ["N", 0.5, 0.0, 0.4124], ["N", 0.6667, 0.3333, 0.4124], ["N", 0.8333, 0.6667, 0.4124], ["N", 0.8333, 0.1667, 0.4124], ["Ga", 0.0, 0.5, 0.3713], ["Ga", 0.1667, 0.8333, 0.3713], ["Ga", 0.0, 0.0, 0.3713], ["Ga", 0.1667, 0.3333, 0.3713], ["Ga", 0.3333, 0.6667, 0.3713], ["Ga", 0.3333, 0.1667, 0.3713], ["Ga", 0.5, 0.5, 0.3713], ["Ga", 0.6667, 0.8333, 0.3713], ["Ga", 0.5, 0.0, 0.3713], ["Ga", 0.6667, 0.3333, 0.3713], ["Ga", 0.8333, 0.6667, 0.3713], ["Ga", 0.8333, 0.1667, 0.3713], ["N", 0.1667, 0.6667, 0.3578], ["N", 0.3333, 1.0, 0.3578], ["N", 0.1667, 0.1667, 0.3578], ["N", 0.3333, 0.5, 0.3578], ["N", 0.5, 0.8333, 0.3578], ["N", 0.5, 0.3333, 0.3578], ["N", 0.6667, 0.6667, 0.3578], ["N", 0.8333, 1.0, 0.3578], ["N", 0.6667, 0.1667, 0.3578], ["N", 0.8333, 0.5, 0.3578], ["N", 0.0, 0.8333, 0.3578], ["N", 1.0, 0.3333, 0.3578], ["H", 0.3333, 1.0, 0.3364], ["H", 0.1667, 0.1667, 0.3364], ["H", 0.3333, 0.5, 0.3364], ["H", 0.5, 0.8333, 0.3364], ["H", 0.6667, 0.6667, 0.3364], ["H", 0.6667, 0.1667, 0.3364], ["H", 0.8333, 0.5, 0.3364], ["H", 0.0, 0.8333, 0.3364], ["H", 1.0, 0.3333, 0.3364], ["Ga", 0.0028, 0.5, 0.9993], ["Ga", 0.1698, 0.8322, 0.0023], ["Ga", 0.0019, 0.0018, 0.0023], ["Ga", 0.1664, 0.3344, 0.9973], ["Ga", 0.3364, 0.6678, 0.9996], ["Ga", 0.3311, 0.1686, 0.997], ["Ga", 0.5037, 0.5028, 0.9972], ["Ga", 0.6694, 0.8421, 0.0028], ["Ga", 0.5002, 0.0021, 0.0007], ["Ga", 0.6662, 0.333, 0.9991], ["Ga", 0.8352, 0.6686, 0.003], ["Ga", 0.84, 0.1728, 0.0001], ["N", 0.1684, 0.666, 0.0145], ["N", 0.3333, 0.0039, 0.0129], ["N", 0.1681, 0.1691, 0.0133], ["N", 0.3367, 0.4995, 0.0126], ["N", 0.5008, 0.8358, 0.0145], ["N", 0.5009, 0.3344, 0.012], ["N", 0.6687, 0.6711, 0.0134], ["N", 0.8374, 0.006, 0.0142], ["N", 0.6707, 0.1705, 0.0132], ["N", 0.8328, 0.4999, 0.0129], ["N", 0.0021, 0.8339, 0.0146], ["N", 0.0035, 0.3361, 0.014], ["Ga", 0.167, 0.6658, 0.0548], ["Ga", 0.3336, 0.0016, 0.0542], ["Ga", 0.1681, 0.1686, 0.054], ["Ga", 0.3335, 0.4993, 0.0535], ["Ga", 0.4989, 0.8331, 0.055], ["Ga", 0.4997, 0.3335, 0.0534], ["Ga", 0.6655, 0.6661, 0.0546], ["Ga", 0.8342, 0.0016, 0.0551], ["Ga", 0.6676, 0.1676, 0.0543], ["Ga", 0.8334, 0.4989, 0.0544], ["Ga", 0.0006, 0.8337, 0.0554], ["Ga", 0.0014, 0.3339, 0.0544], ["N", 0.0, 0.5, 0.068], ["N", 0.1667, 0.8333, 0.068], ["N", 0.0, 0.0, 0.068], ["N", 0.1667, 0.3333, 0.068], ["N", 0.3333, 0.6667, 0.068], ["N", 0.3333, 0.1667, 0.068], ["N", 0.5, 0.5, 0.068], ["N", 0.6667, 0.8333, 0.068], ["N", 0.5, 0.0, 0.068], ["N", 0.6667, 0.3333, 0.068], ["N", 0.8333, 0.6667, 0.068], ["N", 0.8333, 0.1667, 0.068], ["Ga", 0.0, 0.5, 0.1091], ["Ga", 0.1667, 0.8333, 0.1091], ["Ga", 0.0, 0.0, 0.1091], ["Ga", 0.1667, 0.3333, 0.1091], ["Ga", 0.3333, 0.6667, 0.1091], ["Ga", 0.3333, 0.1667, 0.1091], ["Ga", 0.5, 0.5, 0.1091], ["Ga", 0.6667, 0.8333, 0.1091], ["Ga", 0.5, 0.0, 0.1091], ["Ga", 0.6667, 0.3333, 0.1091], ["Ga", 0.8333, 0.6667, 0.1091], ["Ga", 0.8333, 0.1667, 0.1091], ["N", 0.1667, 0.6667, 0.1226], ["N", 0.3333, 1.0, 0.1226], ["N", 0.1667, 0.1667, 0.1226], ["N", 0.3333, 0.5, 0.1226], ["N", 0.5, 0.8333, 0.1226], ["N", 0.5, 0.3333, 0.1226], ["N", 0.6667, 0.6667, 0.1226], ["N", 0.8333, 1.0, 0.1226], ["N", 0.6667, 0.1667, 0.1226], ["N", 0.8333, 0.5, 0.1226], ["N", 0.0, 0.8333, 0.1226], ["N", 1.0, 0.3333, 0.1226], ["Ga", 0.1667, 0.6667, 0.1637], ["Ga", 0.3333, 1.0, 0.1637], ["Ga", 0.1667, 0.1667, 0.1637], ["Ga", 0.3333, 0.5, 0.1637], ["Ga", 0.5, 0.8333, 0.1637], ["Ga", 0.5, 0.3333, 0.1637], ["Ga", 0.6667, 0.6667, 0.1637], ["Ga", 0.8333, 1.0, 0.1637], ["Ga", 0.6667, 0.1667, 0.1637], ["Ga", 0.8333, 0.5, 0.1637], ["Ga", 0.0, 0.8333, 0.1637], ["Ga", 1.0, 0.3333, 0.1637], ["N", 0.0, 0.5, 0.1772], ["N", 0.1667, 0.8333, 0.1772], ["N", 0.0, 0.0, 0.1772], ["N", 0.1667, 0.3333, 0.1772], ["N", 0.3333, 0.6667, 0.1772], ["N", 0.3333, 0.1667, 0.1772], ["N", 0.5, 0.5, 0.1772], ["N", 0.6667, 0.8333, 0.1772], ["N", 0.5, 0.0, 0.1772], ["N", 0.6667, 0.3333, 0.1772], ["N", 0.8333, 0.6667, 0.1772], ["N", 0.8333, 0.1667, 0.1772], ["Ga", 0.0, 0.5, 0.2183], ["Ga", 0.1667, 0.8333, 0.2183], ["Ga", 0.0, 0.0, 0.2183], ["Ga", 0.1667, 0.3333, 0.2183], ["Ga", 0.3333, 0.6667, 0.2183], ["Ga", 0.3333, 0.1667, 0.2183], ["Ga", 0.5, 0.5, 0.2183], ["Ga", 0.6667, 0.8333, 0.2183], ["Ga", 0.5, 0.0, 0.2183], ["Ga", 0.6667, 0.3333, 0.2183], ["Ga", 0.8333, 0.6667, 0.2183], ["Ga", 0.8333, 0.1667, 0.2183], ["N", 0.1667, 0.6667, 0.2317], ["N", 0.3333, 1.0, 0.2317], ["N", 0.1667, 0.1667, 0.2317], ["N", 0.3333, 0.5, 0.2317], ["N", 0.5, 0.8333, 0.2317], ["N", 0.5, 0.3333, 0.2317], ["N", 0.6667, 0.6667, 0.2317], ["N", 0.8333, 1.0, 0.2317], ["N", 0.6667, 0.1667, 0.2317], ["N", 0.8333, 0.5, 0.2317], ["N", 0.0, 0.8333, 0.2317], ["N", 1.0, 0.3333, 0.2317], ["H", 0.3333, 1.0, 0.2532], ["H", 0.1667, 0.1667, 0.2532], ["H", 0.3333, 0.5, 0.2532], ["H", 0.5, 0.8333, 0.2532], ["H", 0.6667, 0.6667, 0.2532], ["H", 0.6667, 0.1667, 0.2532], ["H", 0.8333, 0.5, 0.2532], ["H", 0.0, 0.8333, 0.2532], ["H", 1.0, 0.3333, 0.2532], ["Mg", 0.6738, 0.1598, 0.9466], ["Al", 0.3954, 0.1396, 0.887], ["O", 0.631, 0.9104, 0.7744], ["O", 0.0568, 0.5436, 0.7979], ["O", 0.0004, 0.9788, 0.9634], ["N", 0.9193, 0.2539, 0.6885], ["N", 0.5296, 0.6329, 0.7688], ["Mg", 0.8644, 0.7412, 0.8938], ["O", 0.257, 0.4946, 0.8116], ["N", 0.0493, 0.8225, 0.7663], ["Mg", 0.8402, 0.0208, 0.7666], ["Al", 0.6323, 0.179, 0.836], ["Mg", 0.3811, 0.3658, 0.8699], ["Mg", 0.022, 0.1467, 0.7057], ["Mg", 0.6783, 0.8515, 0.7045], ["O", 0.3325, 0.7905, 0.8274], ["Al", 0.2037, 0.6104, 0.823], ["Mg", 0.4404, 0.5249, 0.8085], ["Al", 0.5885, 0.3329, 0.6987], ["O", 0.4586, 0.382, 0.8308], ["O", 0.5365, 0.3577, 0.736], ["O", 0.9326, 0.7005, 0.8262], ["O", 0.6299, 0.132, 0.7428], ["Mg", 0.5143, 0.9748, 0.8909], ["Al", 0.6808, 0.6927, 0.9489], ["Mg", 0.4965, 0.3301, 0.9419], ["Mg", 0.5417, 0.0338, 0.7775], ["Mg", 0.8347, 0.506, 0.945], ["O", 0.7516, 0.7819, 0.6742], ["O", 0.0033, 0.2033, 0.8598], ["O", 0.5175, 0.0071, 0.9631], ["Mg", 0.8557, 0.1636, 0.8913], ["O", 0.1691, 0.8397, 0.8662], ["Mg", 0.2563, 0.0843, 0.6972], ["O", 0.3223, 0.1851, 0.9587], ["Mg", 0.046, 0.4533, 0.7106], ["Al", 0.6381, 0.5618, 0.7536], ["O", 0.7165, 0.4886, 0.682], ["Mg", 0.7873, 0.2371, 0.7197], ["O", 0.3596, 0.9956, 0.9094], ["Mg", 0.3326, 0.9884, 0.6446], ["Mg", 0.4846, 0.3233, 0.643], ["O", 0.0043, 0.0023, 0.6271], ["Mg", 0.9924, 0.5902, 0.7606], ["O", 0.8514, 0.1854, 0.9605], ["N", 0.3596, 0.6789, 0.631], ["Mg", 0.815, 0.4869, 0.6442], ["Mg", 0.3251, 0.3801, 0.7038], ["O", 0.4907, 0.4962, 0.628], ["Mg", 0.7735, 0.7485, 0.8388], ["Mg", 0.6941, 0.4426, 0.8788], ["O", 0.4852, 0.9791, 0.6273], ["Mg", 0.1378, 0.1531, 0.9433], ["Mg", 0.5924, 0.7028, 0.8881], ["Mg", 0.9435, 0.8431, 0.7314], ["N", 0.8276, 0.1542, 0.6326], ["Al", 0.0035, 0.341, 0.9445], ["Mg", 0.9982, 0.8298, 0.6483], ["O", 0.3108, 0.1506, 0.6287], ["Mg", 0.107, 0.0157, 0.7886], ["O", 0.938, 0.8911, 0.8613], ["N", 0.2045, 0.989, 0.8213], ["N", 0.4634, 0.7772, 0.882], ["O", 0.8757, 0.9844, 0.7274], ["Al", 0.3294, 0.63, 0.7018], ["Al", 0.4746, 0.769, 0.755], ["O", 0.1175, 0.1058, 0.675], ["O", 0.302, 0.9349, 0.6849], ["Mg", 0.8843, 0.1066, 0.8264], ["O", 0.6868, 0.6144, 0.8695], ["O", 0.3888, 0.54, 0.6779], ["O", 0.6794, 0.8515, 0.9631], ["O", 0.6682, 0.3318, 0.9583], ["N", 0.1861, 0.3376, 0.6319], ["O", 0.1795, 0.6316, 0.6827], ["Al", 0.3467, 0.2031, 0.7481], ["N", 0.1552, 0.3321, 0.9575], ["Al", 0.8037, 0.6693, 0.6915], ["O", 0.6942, 0.0508, 0.8394], ["O", 0.1368, 0.7993, 0.9633], ["O", 0.225, 0.2056, 0.7242], ["O", 0.28, 0.2009, 0.7804], ["O", 0.6362, 0.2031, 0.6888], ["Al", 0.3447, 0.51, 0.6422], ["O", 0.649, 0.3289, 0.6282], ["O", 0.2816, 0.4667, 0.8847], ["O", 0.6541, 0.828, 0.6248], ["Al", 0.0973, 0.3754, 0.8743], ["N", 0.1751, 0.6761, 0.9105], ["O", 0.5146, 0.3156, 0.8991], ["O", 0.3727, 0.8478, 0.7682], ["N", 0.3328, 0.6752, 0.9601], ["O", 0.2536, 0.1687, 0.882], ["O", 0.894, 0.4123, 0.74], ["Mg", 0.0019, 0.3238, 0.6474], ["O", 0.5876, 0.723, 0.8253], ["Al", 0.1681, 0.66, 0.9492], ["Mg", 0.3758, 0.1862, 0.8136], ["N", 0.4744, 0.7905, 0.7169], ["Mg", 0.6647, 0.6667, 0.6409], ["Al", 0.895, 0.73, 0.7902], ["Mg", 0.1703, 0.6591, 0.6419], ["Al", 0.1556, 0.1592, 0.6407], ["Al", 0.228, 0.8596, 0.7553], ["O", 0.3253, 0.0343, 0.7376], ["Mg", 0.481, 0.9936, 0.7137], ["Al", 0.3107, 0.9311, 0.8405], ["N", 0.5711, 0.2041, 0.7999], ["Mg", 0.6442, 0.4103, 0.8163], ["N", 0.742, 0.7895, 0.9167], ["N", 0.7547, 0.5433, 0.7799], ["O", 0.8392, 0.6835, 0.9614], ["Mg", 0.5259, 0.8474, 0.8412], ["O", 0.9601, 0.1838, 0.7895], ["Al", 0.2833, 0.64, 0.8842], ["Mg", 0.5016, 0.8445, 0.9464], ["N", 0.8477, 0.8692, 0.7963], ["N", 0.4669, 0.0771, 0.8579], ["Mg", 0.0939, 0.3801, 0.7885], ["Al", 0.0073, 0.8349, 0.9504], ["Mg", 0.3354, 0.5022, 0.9477], ["Al", 0.0591, 0.8632, 0.8421], ["N", 0.9832, 0.3602, 0.9054], ["Mg", 0.6915, 0.3226, 0.7645], ["N", 0.8359, 0.6656, 0.6297], ["N", 0.527, 0.5232, 0.9566], ["O", 0.4259, 0.2786, 0.6827], ["O", 0.6865, 0.037, 0.9154], ["N", 0.9951, 0.7766, 0.6914], ["Al", 0.7423, 0.1514, 0.6663], ["O", 0.1638, 0.8286, 0.6293], ["O", 0.8642, 0.5554, 0.9037], ["Al", 0.6575, 0.7812, 0.7913], ["O", 0.6412, 0.9602, 0.6707], ["Al", 0.1524, 0.7681, 0.6975], ["O", 0.0478, 0.859, 0.9149], ["Al", 0.1944, 0.8487, 0.903], ["Mg", 0.8202, 0.9691, 0.6461], ["Mg", 0.9327, 0.5151, 0.832], ["O", 0.9949, 0.4903, 0.6305], ["Al", 0.523, 0.8541, 0.6413], ["O", 0.7438, 0.6743, 0.726], ["Al", 0.0088, 0.5326, 0.8949], ["Mg", 0.0527, 0.0695, 0.8809], ["N", 0.7509, 0.3639, 0.8465], ["N", 0.1094, 0.5412, 0.8587], ["Al", 0.7982, 0.9645, 0.9313], ["N", 0.0034, 0.4997, 0.9596], ["O", 0.1576, 0.7119, 0.7321], ["O", 0.9585, 0.0848, 0.9147], ["O", 0.2255, 0.4735, 0.7213]]}, "definitions": "The barrier for holes is the channel's valence edge less the insulator's, and that for electrons is the insulator's conduction edge less the channel's. By our own rule, the glass's valence edge passes over one filled level for every 20 anions, which in oxides usually puts it 0.2 to 0.7 eV under the highest, and with nitrogen can put it further. Its conduction edge passes over up to as many empty levels that are spread over fewer than ten atoms.", "run_times": ["r²SCAN and HSE06 on the channel's crystal (4 atoms): 11 s on 16 vCPUs (Intel Xeon).", "melt, quench and vibrations of the glass with PET-MAD, 6 runs (133 atoms): 1,603 to 4,838 s each on 4 vCPUs (AMD EPYC, Intel Xeon).", "r²SCAN relaxation of the glass in the DFT code, 6 runs (133 atoms): 153 to 515 s each on 16 vCPUs (Intel Xeon).", "levels of the glass in the DFT code, once with HSE06 and twice with dielectric-dependent PBE0, 6 runs (133 atoms): 308 to 2,222 s each on 16 vCPUs (Intel Xeon).", "melt and quench of the insulator on the channel with PET-MAD, 10 runs (319 atoms): 1,259 to 1,819 s each on 16 vCPUs (AMD EPYC, Intel Xeon).", "r²SCAN relaxation of the stack in the DFT code, 10 runs (409 atoms): 436 to 784 s each on 16 vCPUs (Intel Xeon)."]}